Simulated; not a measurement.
{"series": "X• + H₂O → X–OH + H (X is the site's own atom), at the dangling bond that H121 leaves in a stack of SiO₂ on Si(110), and in stacks of the same bonding, by the channel's share of Ge", "what_changes": "the channel's share of Ge", "about": "These values are gathered from the members' own records, and the series may have further members that aren't given here. A pair of members is compared in the methods that have both. The methods disagree on it if two put it in opposite orders, each by more than any stated margin, and it's otherwise too close to tell if one is within that margin. Signs are counted likewise. A percentage is null where the mean size is within the margin. Agreement between methods doesn't show that they're right.", "quantities": [{"quantity": "the reverse barrier, in eV", "methods_and_checks": ["Plane-wave PAW DFT, with waves that fade out about a cutoff of 510 eV and end at 561, the one k-point (¼, ¼, ¼) and 0.01 eV of Gaussian smearing. A learned potential proposed each route, and r²SCAN and HSE06 each relaxed its ends and its elastic band, unless a member's note says otherwise. The other hybrids are single points on HSE06's path, and the other functionals on r²SCAN's. Each member has its own lowest route, so the partner atoms can differ, as well as what the series changes. A route has a start and an end. Each is this route's own local minimum, with the reactants or the products side by side, and their lowest form can lie well under it. A site alone was relaxed once from the clean stack's structure, with no search for lower forms. Against 10 measured activation energies of H₂'s reaction with dangling bonds and of the H's loss, with zero-point terms, HSE06 was 0.35 eV off on average (16% of their size). That missed our marks, but beat predicting no change between like cases. The others' mean misses were: HISS 0.36 eV (17%), r²SCAN 0.39 eV (18%). At the Si and Ge of a channel, its barriers counted from H₂ in the gas were on average 0.33 eV too low (21%), and its energies to free an H atom 0.48 eV too high (18%). Some of the measured barriers count from H₂ dissolved in the oxide, which could move that first error by 0.1 eV (6%) either way. Those are all in Si, SiGe, SiC or SiO₂, and no other material's, passivant's or step's energy was checked."], "members": [{"member": "0%: a dangling bond on Si, backed by three Si (a centre of the Pb family), with Si", "note": "In HSE06 and r²SCAN the step between the relaxed ends differs from its name, as Si110–O232 is bonded at both ends. In HSE06 and r²SCAN the H that is given off ends bonded to Si112, and not as a free atom.", "HSE06": 0.96, "HISS": 1.1, "LC-ωPBE": 1.15, "r²SCAN": 0.97, "r²SCAN+rVV10": 0.96, "RPBE": 0.88}, {"member": "25%: a dangling bond on Si, backed by three Si (a centre of the Pb family), with Si₀.₇₅Ge₀.₂₅", "note": "In HSE06 and r²SCAN the step between the relaxed ends differs from its name, as Si110–O232 is bonded at both ends. In HSE06 and r²SCAN the H that is given off ends bonded to Si109, and not as a free atom.", "HSE06": 0.75, "HISS": 0.96, "LC-ωPBE": 1.02, "r²SCAN": 0.77, "r²SCAN+rVV10": 0.75, "RPBE": 0.58}], "agreement": {"margin": 0.05, "all methods": {"on_each_member's_sign": {"agree": 2, "disagree": 0}, "on_each_pair's_order": {"agree": 1, "disagree": 0}}, "HISS against HSE06": {"on_each_member's_sign": {"agree": 2, "disagree": 0}, "on_each_pair's_order": {"agree": 1, "disagree": 0}, "mean_difference": 0.175, "mean_absolute_difference_as_percent_of_the_mean_size": 20.5, "mean_absolute_difference_in_changes_between_members_as_percent_of_their_mean_size": 33.3}, "LC-ωPBE against HSE06": {"on_each_member's_sign": {"agree": 2, "disagree": 0}, "on_each_pair's_order": {"agree": 1, "disagree": 0}, "mean_difference": 0.23, "mean_absolute_difference_as_percent_of_the_mean_size": 26.9, "mean_absolute_difference_in_changes_between_members_as_percent_of_their_mean_size": 38.1}, "r²SCAN against HSE06": {"on_each_member's_sign": {"agree": 2, "disagree": 0}, "on_each_pair's_order": {"agree": 1, "disagree": 0}, "mean_difference": 0.015, "mean_absolute_difference_as_percent_of_the_mean_size": 1.8, "mean_absolute_difference_in_changes_between_members_as_percent_of_their_mean_size": 4.8}, "r²SCAN+rVV10 against HSE06": {"on_each_member's_sign": {"agree": 2, "disagree": 0}, "on_each_pair's_order": {"agree": 1, "disagree": 0}, "mean_difference": 0.0, "mean_absolute_difference_as_percent_of_the_mean_size": 0.0, "mean_absolute_difference_in_changes_between_members_as_percent_of_their_mean_size": 0.0}, "RPBE against HSE06": {"on_each_member's_sign": {"agree": 2, "disagree": 0}, "on_each_pair's_order": {"agree": 1, "disagree": 0}, "mean_difference": -0.125, "mean_absolute_difference_as_percent_of_the_mean_size": 14.6, "mean_absolute_difference_in_changes_between_members_as_percent_of_their_mean_size": 42.9}}}, {"quantity": "the top's height over the separated reactants, with the site neutral, any molecule in the gas and any carrier at the band edge of the material that each member names, in eV", "methods_and_checks": ["Plane-wave PAW DFT, with waves that fade out about a cutoff of 510 eV and end at 561, the one k-point (¼, ¼, ¼) and 0.01 eV of Gaussian smearing. A learned potential proposed each route, and r²SCAN and HSE06 each relaxed its ends and its elastic band, unless a member's note says otherwise. The other hybrids are single points on HSE06's path, and the other functionals on r²SCAN's. Each member has its own lowest route, so the partner atoms can differ, as well as what the series changes. A route has a start and an end. Each is this route's own local minimum, with the reactants or the products side by side, and their lowest form can lie well under it. A site alone was relaxed once from the clean stack's structure, with no search for lower forms. Against 10 measured activation energies of H₂'s reaction with dangling bonds and of the H's loss, with zero-point terms, HSE06 was 0.35 eV off on average (16% of their size). That missed our marks, but beat predicting no change between like cases. The others' mean misses were: HISS 0.36 eV (17%), r²SCAN 0.39 eV (18%). At the Si and Ge of a channel, its barriers counted from H₂ in the gas were on average 0.33 eV too low (21%), and its energies to free an H atom 0.48 eV too high (18%). Some of the measured barriers count from H₂ dissolved in the oxide, which could move that first error by 0.1 eV (6%) either way. Those are all in Si, SiGe, SiC or SiO₂, and no other material's, passivant's or step's energy was checked."], "members": [{"member": "0%: a dangling bond on Si, backed by three Si (a centre of the Pb family), with Si", "note": "In HSE06 and r²SCAN the step between the relaxed ends differs from its name, as Si110–O232 is bonded at both ends. In HSE06 and r²SCAN the H that is given off ends bonded to Si112, and not as a free atom.", "HSE06": 0.95, "HISS": 1.05, "LC-ωPBE": 1.09, "r²SCAN": 0.68, "r²SCAN+rVV10": 0.48, "RPBE": 1.22}, {"member": "25%: a dangling bond on Si, backed by three Si (a centre of the Pb family), with Si₀.₇₅Ge₀.₂₅", "note": "In HSE06 and r²SCAN the step between the relaxed ends differs from its name, as Si110–O232 is bonded at both ends. In HSE06 and r²SCAN the H that is given off ends bonded to Si109, and not as a free atom.", "HSE06": 0.91, "HISS": 1.06, "LC-ωPBE": 1.11, "r²SCAN": 0.63, "r²SCAN+rVV10": 0.43, "RPBE": 1.13}], "agreement": {"margin": 0.05, "all methods": {"on_each_member's_sign": {"agree": 2, "disagree": 0}, "on_each_pair's_order": {"agree": 0, "disagree": 0, "too_close_to_tell": 1}}, "HISS against HSE06": {"on_each_member's_sign": {"agree": 2, "disagree": 0}, "on_each_pair's_order": {"agree": 0, "disagree": 0, "too_close_to_tell": 1}, "mean_difference": 0.125, "mean_absolute_difference_as_percent_of_the_mean_size": 13.4, "mean_absolute_difference_in_changes_between_members_as_percent_of_their_mean_size": null}, "LC-ωPBE against HSE06": {"on_each_member's_sign": {"agree": 2, "disagree": 0}, "on_each_pair's_order": {"agree": 0, "disagree": 0, "too_close_to_tell": 1}, "mean_difference": 0.17, "mean_absolute_difference_as_percent_of_the_mean_size": 18.3, "mean_absolute_difference_in_changes_between_members_as_percent_of_their_mean_size": null}, "r²SCAN against HSE06": {"on_each_member's_sign": {"agree": 2, "disagree": 0}, "on_each_pair's_order": {"agree": 0, "disagree": 0, "too_close_to_tell": 1}, "mean_difference": -0.275, "mean_absolute_difference_as_percent_of_the_mean_size": 29.6, "mean_absolute_difference_in_changes_between_members_as_percent_of_their_mean_size": null}, "r²SCAN+rVV10 against HSE06": {"on_each_member's_sign": {"agree": 2, "disagree": 0}, "on_each_pair's_order": {"agree": 0, "disagree": 0, "too_close_to_tell": 1}, "mean_difference": -0.475, "mean_absolute_difference_as_percent_of_the_mean_size": 51.1, "mean_absolute_difference_in_changes_between_members_as_percent_of_their_mean_size": null}, "RPBE against HSE06": {"on_each_member's_sign": {"agree": 2, "disagree": 0}, "on_each_pair's_order": {"agree": 0, "disagree": 0, "too_close_to_tell": 1}, "mean_difference": 0.245, "mean_absolute_difference_as_percent_of_the_mean_size": 26.3, "mean_absolute_difference_in_changes_between_members_as_percent_of_their_mean_size": null}}}]}